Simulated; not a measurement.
{"subject": "Segregation of C as an interstitial to the (131) twin boundary of TiSi2 (C54)", "series": ["Guests as interstitials at the (131) twin boundary of TiSi2 (C54), in which the guest changes", "C as an interstitial at the grain boundaries of TiSi2 (C54), in which the boundary changes"], "method": "Plane-wave PAW r²SCAN, at a cutoff of 390 eV, with no spin–orbit coupling, zero-point energy or entropy. The periodic cell has 144 sites and one guest for every 0.73 nm² of the boundary, 8.3 Å from its images. Its size is fixed, and its second boundary, whose atoms are held, is 13.7 Å away. The learned potential PET-MAD proposed forms at the boundary from 66 starts. r²SCAN relaxed 6 of those forms, mostly the likeliest to be lowest. The perfect crystal, in a cell of 96 sites, was searched likewise. Throughout, the perfect crystal included, the guest is an added atom. It may prefer another sort of site, which isn't compared here. A guest beside a vacancy wasn't tried, and a large one may lie lower there. Relaxations ran to 0.015 eV/Å, looser than the program's default, on 5 k-points with a Gaussian smearing of 0.25 eV. Each energy is a single point on 27 k-points, at a smearing of 0.15 eV, with a search for lower electronic states, extrapolated to no smearing. In those the program solves a few k-points and interpolates to the rest, which isn't its default, and the search's trials take a coarser mesh. The other cells' meshes are about as dense. The other methods are such single points on r²SCAN's lowest structures, scaled to their own volume of TiSi2: PBEsol (390 eV, lengths × 0.996) and RPBE (390 eV, lengths × 1.0114). Neighbours are an element's atoms up to 1.25 times as far as its nearest. A segregation energy is a form's energy less that of the guest's lowest form in the perfect crystal, so a negative one means that the boundary binds it. Whether the guest would dissolve or precipitate isn't tested.", "known_errors": "In our tests on 6 cases in conducting compounds, twice the area moved the lowest segregation energy by 0.03 eV on average (3% of the mean size, and at most 0.05 eV), and the change in the work of separation by 0.02 eV on average (2% of the mean size, and at most 0.03 eV). Harder searches on other potentials found a form over 0.05 eV lower, in the bulk or at the boundary, in 1 of 20 random cases, and on the faces in 1 of 20. The wider cells were of NiAl, RuAl and TiN, the searches were in those, ZrN and TaN, and neither had a silicide or an antisite. An added guest in a conducting compound has many forms. ", "lab_check": "Too few measurements could be compared to pass or fail our segregation energies in conducting compounds. Against the only one, a loosely measured free energy in NiAl, r²SCAN bound the guest too strongly, by 438% of the measured size.", "clean_boundary": {"method": "r²SCAN", "crystal": "C54", "disorientation_deg": 66.71, "energy_J_m2": 0.543, "excess_volume_A": -0.03, "work_of_separation_J_m2": 3.09, "roomiest_hole_radius_A": 1.89, "roomiest_hole_radius_in_the_bulk_A": 1.74, "repeat_in_coincidence_cells": 1, "found_by": "A search of 1,175 trials on interatomic potentials, ranked by the learned PET-MAD, varied the grains' slide, the boundary's number of atoms and its repeat, at the crystal's composition. r²SCAN relaxed the lowest candidates, and this is the lowest of those that ended soundly, or the simplest that ties with it."}, "in_the_perfect_crystal": [{"form": "interstitial", "r²SCAN": {"nearest_site_of_the_clean_cell_A": 1.63, "guest_to_neighbours_A": {"Si": [1.92, 1.92, 2.01, 2.01], "Ti": [2.51, 2.51, 2.57, 2.58]}, "guest_Voronoi_volume_A3": 8.9, "largest_move_of_the_host_A": 0.31, "guest_Bader_charge_e": -2.71}}, {"form": "interstitial", "r²SCAN": {"nearest_site_of_the_clean_cell_A": 1.44, "guest_to_neighbours_A": {"Si": [1.78, 1.78], "Ti": [1.89, 2.27, 2.27]}, "guest_Voronoi_volume_A3": 9.2, "largest_move_of_the_host_A": 0.36, "guest_Bader_charge_e": -2.46, "above_the_lowest_eV": 0.48}}], "at_the_boundary": [{"form": "interstitial, 0.5 Å from the plane", "such_places_per_nm2": 2.74, "r²SCAN": {"nearest_site_of_the_clean_cell_A": 1.75, "guest_to_neighbours_A": {"Si": [1.85, 1.89, 1.96], "Ti": [2.03, 2.04, 2.41]}, "guest_Voronoi_volume_A3": 8.4, "largest_move_of_the_host_A": 0.24, "guest_Bader_charge_e": -2.72, "segregation_energy_eV": -1.28}}, {"form": "interstitial, 0.2 Å from the plane", "such_places_per_nm2": 2.74, "r²SCAN": {"nearest_site_of_the_clean_cell_A": 1.74, "guest_to_neighbours_A": {"Si": [1.86, 1.87, 1.96], "Ti": [2.03, 2.09]}, "guest_Voronoi_volume_A3": 8.8, "largest_move_of_the_host_A": 0.15, "guest_Bader_charge_e": -2.56, "segregation_energy_eV": -0.9}}, {"form": "interstitial, 0.7 Å from the plane", "such_places_per_nm2": 2.74, "r²SCAN": {"nearest_site_of_the_clean_cell_A": 1.52, "guest_to_neighbours_A": {"Si": [1.86, 1.9, 1.91], "Ti": [2.17, 2.45, 2.47, 2.52]}, "guest_Voronoi_volume_A3": 9.2, "largest_move_of_the_host_A": 0.39, "guest_Bader_charge_e": -2.71, "segregation_energy_eV": -0.83}}, {"form": "interstitial, 0.8 Å from the plane", "such_places_per_nm2": 2.74, "r²SCAN": {"nearest_site_of_the_clean_cell_A": 1.19, "guest_to_neighbours_A": {"Si": [1.8, 1.85, 1.87], "Ti": [2.37, 2.44, 2.44]}, "guest_Voronoi_volume_A3": 9.5, "largest_move_of_the_host_A": 0.61, "guest_Bader_charge_e": -2.71, "segregation_energy_eV": -0.49}}, {"form": "interstitial, 0.5 Å from the plane", "such_places_per_nm2": 2.74, "r²SCAN": {"nearest_site_of_the_clean_cell_A": 1.67, "guest_to_neighbours_A": {"Si": [1.87, 1.89, 1.9], "Ti": [2.2, 2.28, 2.49]}, "guest_Voronoi_volume_A3": 9.3, "largest_move_of_the_host_A": 0.25, "guest_Bader_charge_e": -2.65, "segregation_energy_eV": -0.4}}, {"form": "interstitial, 1.5 Å from the plane", "such_places_per_nm2": 2.74, "r²SCAN": {"nearest_site_of_the_clean_cell_A": 1.46, "guest_to_neighbours_A": {"Si": [1.84, 1.9, 1.96, 2.05], "Ti": [2.37, 2.41, 2.58]}, "guest_Voronoi_volume_A3": 8.8, "largest_move_of_the_host_A": 0.43, "guest_Bader_charge_e": -2.79, "segregation_energy_eV": -0.31}}], "lowest_form": {"segregation_energy_eV": {"r²SCAN": -1.28, "PBEsol": -1.21, "RPBE": -1.25}, "agreement": "The methods agree on the sign. In r²SCAN, PBEsol and RPBE the boundary binds the guest. They span 0.07 eV, or 5% of the largest."}, "cohesion": {"method": "The cell is parted at the weakest cut that was found for the clean boundary (others may be as weak) by 13 Å of vacuum, with a dipole correction, and relaxed. The change in the work of separation is the guest's energy on the faces less that in its lowest form at the boundary (Rice and Wang's measure), so a positive one strengthens it and a negative one embrittles it. This is ideal brittle parting, with no plasticity, and it matters only as far as the guest gathers there. r²SCAN relaxed 6 of the potential's forms on the faces.", "lab_check": "Too few measurements could be compared to pass or fail our changes to cohesion in conducting compounds. r²SCAN had the right sign for 0 of 2 guests that mechanical tests find to strengthen NiAl's boundaries, or for 2 of 2 with the guest left where the cut finds it. No other compound was checked.", "with_the_guest_in_its_lowest_form_on_or_just_under_either_face": {"form": "added, 0.3 Å beyond the outermost plane of a face that ends in Si and Ti", "r²SCAN": {"guest_to_neighbours_A": {"Si": [1.79, 1.8], "Ti": [2.15, 2.34]}, "largest_move_of_the_host_A": 0.87, "guest_Bader_charge_e": -2.38, "change_in_work_function_eV": 0.04, "segregation_energy_eV": -1.4}, "change_in_work_of_separation_eV_per_guest": {"r²SCAN": -0.12, "PBEsol": 0.12, "RPBE": -0.11}, "at_this_coverage": {"r²SCAN": {"J_m2": -0.03, "percent_of_the_clean_work": -0.9}}, "agreement": "The methods disagree on the sign. In r²SCAN and RPBE it lowers the work of separation of the boundary. In PBEsol it raises the work of separation of the boundary. They span 0.24 eV, or 200% of the largest."}, "with_the_guest_left_where_that_cut_finds_it": {"form": "added, 0.6 Å beyond the outermost plane of a face that ends in Si and Ti", "r²SCAN": {"guest_to_neighbours_A": {"Si": [1.79, 1.79], "Ti": [1.99]}, "largest_move_of_the_host_A": 0.44, "guest_Bader_charge_e": -2.28, "change_in_work_function_eV": 0.04, "segregation_energy_eV": -1.23}, "change_in_work_of_separation_eV_per_guest": {"r²SCAN": 0.06, "PBEsol": 0.22, "RPBE": -0.03}, "at_this_coverage": {"r²SCAN": {"J_m2": 0.01, "percent_of_the_clean_work": 0.4}}, "agreement": "In r²SCAN and PBEsol it raises the work of this parting, which isn't the easiest. In RPBE the value is within 0.05 eV of zero. They span 0.25 eV, or 114% of the largest."}}, "structure": {"about": "The lowest form at the boundary, relaxed in r²SCAN, in Å, from the guest outwards. The boundary is normal to z.", "cell": [[6.264, 7.484, 0.0], [-3.506, 7.484, 0.0], [0.0, 0.0, 27.433]], "atoms": "C 0.00 0.00 0.00; Si 1.40 -0.03 -1.22; Si -1.38 0.93 0.90; Si -0.13 -1.71 0.93; Ti -1.12 -0.62 -1.58; Ti 1.21 0.48 1.57; Ti 0.11 2.25 -0.88; Si 0.09 2.95 1.62; Si 0.03 -3.08 -1.36; Si 2.33 -1.95 1.46; Si 0.11 0.78 -3.30; Si -2.32 1.96 -1.53; Ti -1.23 -0.63 3.16; Si -2.57 -1.90 1.42; Si 2.57 2.00 -1.45; Si -3.49 -0.09 -1.00; Si 3.56 0.95 0.85; Ti 1.30 -1.73 -3.15; Si -2.39 -2.83 -0.95; Si 2.49 -2.80 -0.96; Si 0.02 1.52 3.74; Ti -3.75 0.48 1.50; Ti 3.82 -0.56 -1.40; Si 1.22 -1.03 3.81; Ti 2.51 3.38 0.88; Ti 1.14 -4.11 0.84; Si -0.04 -3.11 3.18; Si -2.43 1.85 3.24; Si -2.34 0.42 -3.79; Si 2.48 1.87 3.25; Si -1.13 -2.14 -3.84; Si 2.58 0.42 -3.74; Si -1.03 3.29 -3.17; Si 1.40 4.45 -1.30; Ti 3.66 -0.62 3.12; Ti 1.42 2.90 -3.77; Si -1.30 -4.55 1.59; Ti -3.57 -1.72 -3.11; Si -3.67 -1.02 3.79; Ti -1.26 -5.21 -0.89; Si 0.14 -0.71 -5.45; Ti -1.12 3.97 3.73; Si 1.33 4.40 3.14; Ti -2.49 -3.49 3.71; Si -2.40 -4.20 -3.17; Ti -1.03 1.78 -5.48; Ti 0.03 -4.59 -3.78; Si -2.39 0.36 5.46; Si 1.28 5.78 0.91; Si 2.49 0.37 5.45; Ti 0.05 -0.03 6.03; Si -1.24 -2.17 5.50; Ti 1.32 2.84 5.48; Si 1.42 1.37 -6.08; Si 1.31 -3.23 -5.50; Ti -2.30 -1.11 -6.05; Si 0.25 5.38 -3.75; Si 1.21 -2.50 6.00; Si -1.13 2.45 6.06; Ti 2.59 -1.10 -6.02; Ti 3.86 1.77 -5.46; Si -1.13 -3.58 -6.01; Si -3.47 1.37 -6.09; Si -1.35 -5.95 3.71; Si 0.25 3.92 -5.99; Ti -0.06 -4.65 5.47; Si 2.69 4.25 -5.49; Si -3.68 -2.50 5.99; Si -1.25 -6.72 -3.22; Si 0.14 5.32 5.49; Ti -4.84 -0.03 6.02; Si -1.02 0.24 -7.79; Si 1.32 1.32 7.78; Ti 0.13 -2.23 -7.76; Ti -2.40 -1.16 7.74; Ti 2.48 -1.16 7.75; Si -2.50 -5.02 6.05; Si 1.42 -0.10 -8.27; Si -1.12 0.97 8.28; Si 0.04 -1.55 8.34; Si -2.20 2.77 -7.73; Si -1.23 -3.63 7.69; Si 0.15 3.86 7.69; Ti 0.25 2.39 -8.29; Si 2.69 2.77 -7.72; Si -3.57 1.32 7.77; Si 3.86 0.24 -7.78; Si 1.53 6.77 -5.43; Si -3.46 -0.10 -8.28; Si -2.31 -2.63 -8.32; Si 2.58 -2.62 -8.31; Si 3.77 0.97 8.27; Ti 1.22 -4.03 8.31; Ti 2.60 3.46 8.30; Ti 1.51 5.25 -7.75; Ti -1.13 -5.10 -8.30; Si 1.31 -0.15 10.00; Si -1.05 -1.25 -9.99; Ti 0.15 2.33 10.00; Si 1.42 5.94 8.34; Ti -2.20 1.24 -10.05; Ti 2.68 1.24 -10.04; Si -3.57 -0.16 10.00; Si 0.23 0.81 -10.60; Si -2.38 -2.67 10.03; Si 2.51 -2.67 10.03; Ti -1.13 -0.53 10.61; Si 0.16 -3.79 -10.05; Si 1.53 3.70 -10.04; Ti 1.40 -1.65 -10.65; Si 0.07 -3.03 10.52; Si -2.29 1.94 10.58; Si 2.59 1.94 10.58; Si -0.90 3.37 -10.54; Ti 3.76 -0.53 10.61; Ti -1.23 -5.16 10.00; Ti -3.48 -1.65 -10.65; Si 1.45 4.46 10.52; Si -2.28 -4.12 -10.54; Si 0.33 6.23 -9.98; Si 1.48 2.26 -12.14; Si 0.16 0.76 12.42; Si -2.15 -0.36 -12.34; Ti 1.26 -1.70 12.36; Si -1.15 -6.67 -10.61; Ti -0.99 -2.75 -12.30; Si 2.74 -0.36 -12.34; Si -1.02 3.24 12.29; Si 0.25 -0.56 -12.81; Si -1.19 -2.18 12.63; Si -2.31 0.55 12.75; Ti -3.62 -1.70 12.36; Si 2.57 0.56 12.75; Ti -0.95 1.83 -12.85; Ti 0.39 4.74 -12.30; Si 0.10 -5.22 -12.14; Si -2.40 -4.24 12.29; Ti 1.44 2.93 12.83; Si 1.49 -3.26 -12.86; Ti 3.94 1.83 -12.85; Ti 0.06 -4.55 12.83; Si 0.19 5.30 12.63; Si 2.87 4.22 -12.86; Si -1.22 -6.73 12.42; Si 1.63 6.93 -12.81"}, "run_times": ["relaxations with the learned potential PET-MAD, which propose the guest's sites, 3 runs (96 to 144 atoms): 152 to 340 s each on 16 vCPUs (AMD EPYC).", "r²SCAN relaxation, 25 runs (96 to 145 atoms): 55 to 578 s each on 8 vCPUs (AMD EPYC, Intel Xeon).", "r²SCAN single point, with a search for lower electronic states, in the DFT code, 3 runs (96 to 97 atoms): 285 to 425 s each on 8 vCPUs (AMD EPYC).", "PBEsol stresses of the perfect crystal, for its lattice, in the DFT code (6 atoms): 76 s on 16 vCPUs (AMD EPYC).", "PBEsol single point, with a search for lower electronic states, in the DFT code, 2 runs (96 to 97 atoms): 188 to 196 s each on 8 vCPUs (AMD EPYC).", "RPBE stresses of the perfect crystal, for its lattice, in the DFT code (6 atoms): 59 s on 16 vCPUs (AMD EPYC).", "RPBE single point, with a search for lower electronic states, in the DFT code, 2 runs (96 to 97 atoms): 189 to 193 s each on 8 vCPUs (AMD EPYC).", "r²SCAN single point, with a search for lower electronic states, in the DFT code, 11 runs (144 to 145 atoms): 27 to 43 s each on one H200.", "PBEsol single point, with a search for lower electronic states, in the DFT code, 5 runs (144 to 145 atoms): 22 to 23 s each on one H200.", "RPBE single point, with a search for lower electronic states, in the DFT code, 5 runs (144 to 145 atoms): 17 to 28 s each on one H200."]}